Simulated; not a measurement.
{"material": "amorphous As₂₈Ge₂₅Se₄₇", "family": "selector and phase-change alloys", "design": {"base": "Se", "second": "Ge", "second_percent": 25, "third": "As", "third_percent": 28, "fourth": null, "fourth_percent": 0}, "nominal_atomic_percent": {"As": 28.0, "Ge": 25.0, "Se": 47.0}, "method": "One cell of this glass, which learned potentials quenched from the melt and DFT then relaxed. One cell's values scatter about the glass's. The melts were cooled under a load, which was chosen to bring six trial glasses near their measured densities. So fast a quench leaves more disorder than a real glass has, and the composition may really crystallise or unmix. VASP then calculated the cells in r²SCAN+rVV10 at one k-point, without spin. A cell counts as relaxed if no force is over 0.15 eV/Å. A learned potential proposes how the ions follow a strain or a field, and directions in which it slides are pinned. That can leave one cell's modulus a fifth too high. The moduli are Voigt's averages, an upper bound. Neighbours are counted within 0.4 Å of the sum of their covalent radii but not across four-membered rings, and their means are over the atoms. The mean bond length averages each kind of bond's median. The formation energy is from the elements' crystals and molecules, whose runs had their own cutoff and k-meshes, with no correction. The electrons' responses are plain r²SCAN's. The spectrum is of independent electrons on a finer mesh, with the empty bands raised by HSE06's shift. Tauc's line is fitted where α is 100,000 to 400,000 per cm. The index is at 1550 nm, from that spectrum alone. The index leaves out the defects' absorption, below the Tauc gap or under 0.25 eV in r²SCAN. A nearly gapless cell's index can be a fifth from the others'.", "check_against_measurements": {"summary": "Against measurements on chalcogenide films and glasses, this method's mean error, and its root-mean-square error in a change, were: density 3% low and 4% (32 cases, and 1 with no value); Young's modulus 14% low and 20% (32 cases); index 7% high and 11% (18 cases); dielectric constant κ 4% high and 24% (8 cases, and 2 with no value); Tauc gap 22% low and 29% (27 cases). Over amorphous materials of all sorts, they were 1% high and 2% for 50 bond lengths, and 1% high and 13% for 53 coordination numbers. Between like materials the Tauc gap did no better than predicting no change. There were too few cases to judge dielectric constant κ. No formation energy or thermal conductivity was compared.", "properties": {"density": {"bar": "met", "least_change_taken_as_resolved": "10%"}, "Young's modulus": {"bar": "missed, with an error in a change of 20%, against a bar of 13% and 44% for predicting no change", "least_change_taken_as_resolved": "22%"}, "refractive index": {"bar": "missed, with an error in a change of 11%, against a bar of 3.5% and 22% for predicting no change", "least_change_taken_as_resolved": "13%"}, "mean bond length": {"bar": "missed, with an error in a change of 2.7% among films, against a bar of 2% and 22% for predicting no change", "least_change_taken_as_resolved": "4%"}, "mean coordination number": {"bar": "missed, with an error in a change of 13% (15% among films), against a bar of 10% and 69% for predicting no change", "least_change_taken_as_resolved": "17%"}}, "failed": {"Tauc gap, between like materials": "an error in a change of 29%, against a bar of 9% and 24% for predicting no change"}}, "atoms_in_the_cell": {"As": 28, "Ge": 25, "Se": 47}, "density_g_per_cm3": 4.431, "youngs_modulus_gpa": 21.077, "mean_coordination": 2.76, "mean_bond_length_angstrom": 2.425, "formation_energy_ev_per_atom": -0.095, "static_dielectric_constant": 11.275, "refractive_index": 2.913, "tauc_gap_ev": 1.403, "bulk_modulus_gpa": 17.851, "shear_modulus_gpa": 8.087, "electronic_dielectric_constant": 7.882, "hse06_gap_between_levels_at_gamma_ev": 1.324, "failures": [], "structure_from_the_learned_potential": {"cubic_cell_side_angstrom": 14.151, "positions_angstrom": {"As": [[10.067, 5.025, 0.925], [2.081, 13.683, 6.656], [0.961, 12.119, 8.236], [11.241, 13.415, 9.847], [1.468, 1.344, 8.255], [10.669, 12.816, 13.223], [1.342, 6.827, 4.573], [2.133, 8.5, 6.259], [4.864, 12.205, 7.71], [13.18, 7.208, 0.991], [5.16, 6.042, 7.802], [9.726, 6.539, 2.905], [1.444, 6.64, 0.863], [10.776, 14.037, 1.27], [10.163, 3.187, 2.608], [7.795, 0.265, 4.736], [9.581, 7.804, 8.699], [13.471, 1.419, 6.984], [12.676, 13.42, 11.876], [4.882, 3.556, 8.049], [12.518, 2.795, 9.851], [6.856, 11.409, 6.292], [13.387, 8.174, 12.891], [12.376, 5.071, 0.056], [3.116, 10.489, 12.358], [11.405, 4.822, 10.75], [3.638, 9.894, 5.002], [8.522, 4.558, 3.886]], "Ge": [[9.464, 3.789, 6.044], [7.569, 6.938, 1.795], [8.839, 2.066, 11.819], [4.814, 12.312, 12.354], [11.819, 11.102, 0.403], [13.428, 3.822, 1.867], [12.918, 13.358, 7.987], [1.241, 1.249, 0.369], [5.584, 7.661, 12.964], [2.679, 3.137, 7.041], [5.251, 1.598, 11.056], [12.249, 10.057, 7.321], [0.43, 10.323, 6.584], [4.717, 1.118, 4.463], [2.806, 6.783, 7.99], [5.501, 8.343, 5.046], [12.695, 1.716, 12.059], [3.924, 9.176, 10.452], [3.656, 13.782, 1.376], [11.523, 8.118, 10.168], [6.644, 12.762, 9.359], [6.471, 4.342, 13.259], [10.113, 5.358, 8.684], [10.177, 11.268, 3.319], [13.911, 9.271, 2.902]], "Se": [[2.174, 7.551, 10.161], [5.985, 0.681, 6.408], [3.345, 1.983, 1.162], [1.241, 5.069, 7.356], [6.109, 1.967, 13.265], [13.224, 7.475, 4.507], [6.105, 8.555, 2.739], [1.642, 13.056, 0.327], [6.977, 1.009, 9.548], [1.481, 4.637, 2.18], [8.462, 12.081, 8.001], [4.083, 9.18, 14.067], [2.19, 8.205, 2.658], [3.137, 2.884, 4.683], [8.794, 12.919, 1.999], [7.161, 9.05, 6.619], [11.524, 12.145, 6.436], [5.56, 12.805, 0.403], [3.634, 14.034, 11.201], [11.503, 4.7, 6.873], [3.893, 10.109, 8.309], [0.761, 2.488, 12.585], [6.953, 11.793, 11.485], [13.885, 10.41, 13.593], [6.629, 1.678, 3.136], [6.042, 8.189, 10.721], [13.629, 1.466, 1.879], [12.354, 12.399, 2.392], [4.065, 3.519, 10.29], [9.724, 1.408, 5.658], [4.457, 5.591, 13.013], [8.168, 4.568, 11.644], [6.759, 4.634, 1.479], [7.778, 7.881, 13.778], [3.745, 13.229, 3.685], [11.009, 8.216, 12.471], [10.483, 9.523, 1.489], [5.092, 5.995, 5.402], [13.075, 6.306, 9.855], [8.132, 4.213, 7.989], [0.62, 11.098, 4.399], [12.502, 10.225, 9.693], [0.323, 0.238, 5.156], [12.111, 3.939, 3.819], [10.855, 2.388, 13.39], [10.476, 1.588, 9.508], [10.836, 8.262, 6.719]]}}, "structure_relaxed_by_dft": {"cubic_cell_side_angstrom": 14.19, "positions_angstrom": {"As": [[10.171, 4.898, 1.043], [2.013, 13.775, 6.564], [0.96, 12.205, 8.206], [11.293, 13.45, 9.907], [1.469, 1.392, 8.218], [10.712, 12.946, 13.246], [1.181, 6.941, 4.533], [2.154, 8.558, 6.196], [4.763, 12.123, 7.704], [13.123, 7.231, 1.127], [5.097, 6.034, 7.805], [9.801, 6.475, 2.989], [1.391, 6.793, 0.839], [10.882, 14.151, 1.241], [10.434, 3.103, 2.791], [7.758, 0.218, 4.87], [9.631, 7.919, 8.798], [13.484, 1.5, 6.999], [12.753, 13.497, 11.907], [4.853, 3.564, 8.025], [12.466, 2.832, 9.835], [6.684, 11.272, 6.291], [13.369, 8.097, 13.014], [12.44, 5.077, 0.098], [3.145, 10.467, 12.436], [11.402, 4.855, 10.841], [3.748, 9.978, 5.031], [8.693, 4.441, 3.955]], "Ge": [[9.513, 3.785, 6.156], [7.619, 6.805, 1.868], [8.831, 2.026, 11.91], [4.848, 12.294, 12.374], [11.864, 11.156, 0.338], [13.621, 3.903, 1.877], [12.957, 13.454, 8.018], [1.272, 1.282, 0.274], [5.639, 7.625, 13.051], [2.648, 3.204, 7.008], [5.285, 1.576, 11.047], [12.309, 10.133, 7.343], [0.431, 10.383, 6.545], [4.648, 1.143, 4.439], [2.75, 6.816, 8.003], [5.481, 8.283, 5.061], [12.735, 1.76, 12.053], [3.932, 9.128, 10.542], [3.663, 13.817, 1.298], [11.619, 8.174, 10.191], [6.578, 12.745, 9.327], [6.486, 4.317, 13.331], [10.145, 5.449, 8.762], [10.365, 11.359, 3.311], [13.939, 9.514, 2.896]], "Se": [[2.171, 7.505, 10.235], [5.836, 0.627, 6.418], [3.413, 1.983, 1.017], [1.186, 5.081, 7.382], [6.169, 1.932, 13.27], [13.143, 7.763, 4.522], [6.145, 8.454, 2.756], [1.643, 13.114, 0.233], [6.993, 0.956, 9.53], [1.674, 4.688, 1.967], [8.363, 12.142, 7.883], [4.174, 9.192, 14.149], [2.174, 8.241, 2.669], [3.104, 2.959, 4.635], [8.922, 13.016, 2.047], [7.024, 8.937, 6.77], [11.529, 12.234, 6.504], [5.581, 12.795, 0.397], [3.674, 14.033, 11.209], [11.521, 4.812, 6.936], [3.77, 10.058, 8.408], [0.787, 2.513, 12.524], [6.985, 11.806, 11.465], [13.872, 10.399, 13.469], [6.645, 1.583, 3.186], [6.057, 8.131, 10.787], [13.723, 1.531, 1.81], [12.515, 12.466, 2.294], [4.123, 3.526, 10.314], [9.69, 1.376, 5.801], [4.459, 5.575, 13.125], [8.211, 4.535, 11.745], [6.801, 4.517, 1.507], [7.86, 7.713, 13.866], [3.607, 13.335, 3.625], [11.018, 8.216, 12.487], [10.619, 9.556, 1.526], [4.966, 5.968, 5.393], [13.115, 6.317, 9.919], [8.192, 4.229, 8.094], [0.625, 11.276, 4.405], [12.727, 10.209, 9.708], [0.247, 0.379, 5.114], [12.388, 4.018, 3.905], [10.921, 2.415, 13.448], [10.449, 1.566, 9.546], [10.771, 8.433, 6.748]]}}, "run_times": ["melt and quench on a learned NEP in LAMMPS, and an anneal on PET-MAD-S 1.6, 6 runs (100 atoms): 1,030 to 1,345 s each on 4 vCPUs (AMD EPYC).", "r²SCAN+rVV10 relaxation in VASP, 6 runs (100 atoms): 413 to 2,375 s each on 16 vCPUs (AMD EPYC, Intel Xeon).", "r²SCAN response to a field in VASP, with no result: 105 s on 16 vCPUs (AMD EPYC).", "r²SCAN+rVV10 elastic constants in VASP, 6 runs (100 atoms): 961 to 1,652 s each on 16 vCPUs (AMD EPYC, Intel Xeon).", "HSE06 levels in VASP, 4 runs (100 atoms): 191 to 255 s each on 16 vCPUs (AMD EPYC, Intel Xeon).", "r²SCAN optical spectrum in VASP, 4 runs (100 atoms): 393 to 1,103 s each on 16 vCPUs (AMD EPYC).", "r²SCAN response to a field in VASP, 3 runs (100 atoms): 1,775 to 3,276 s each on 16 vCPUs (AMD EPYC).", "r²SCAN+rVV10 force constants in VASP, 3 runs (100 atoms): 617 to 735 s each on 16 vCPUs (AMD EPYC, Intel Xeon)."]}